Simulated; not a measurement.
{"step": "HI* → H* + I*", "face": "Mo₅Si₃(110)", "about": "Part of a network of reactions for the thermal atomic layer deposition of Mo5Si3 on itself. The slab was cut from the crystal at rev-vdW-DF2's lattice (a = 9.661, c = 4.905 Å), and is 6.8 Å thick, with its lowest 39% of atoms held and Si outermost. In rev-vdW-DF2 it had the lowest surface energy of 18 endings of 3 low-index faces that aren't polar, each in its smallest cell, at chemical potentials midway between those of the film's equilibria with its two neighbouring solids. In rev-vdW-DF2's tests of this slab with Cl, CO and an adatom, a finer k-mesh than the energies' moved an energy of adsorption by up to 0.01 eV (0.7%), a wider cell (where the site was the same) by 0.010 eV (0.5%), and more held layers by 0.11 eV (5.8%), where the percentages are of those energies' mean size.", "method": "Plane-wave PAW DFT in our DFT code. rev-vdW-DF2 made the structures and vibrations, from starts that learned potentials proposed, and r²SCAN+rVV10, optB88-vdW and RPBE are single points on those structures. optB88-vdW is close kin to rev-vdW-DF2, so their agreement shows little, and RPBE has no dispersion, so it binds large fragments too weakly. A star marks what is adsorbed. Each fragment is alone in its cell on a clean face, where a film that grows is crowded and rough. Energies are electronic, with no zero-point energy unless they say so. The slab is Mo30Si24, with its lowest 21 atoms held, in a cell of 1.01 nm² by 22.5 Å, with a dipole correction. Its k-mesh is 2×2 shifted for structures and 3×3 for energies, which are extrapolated from a Gaussian smearing of 0.2 eV. Each energy had a search for lower electronic states. rev-vdW-DF2's also tested for a magnet, and the other methods have spin only where it found one. Wavenumbers are with the slab held still, so by the reduced mass the stretch of a bond to one of its atoms is too low, by up to about half where that atom is much the lighter. Reactants and products are each at their lowest found, and apart, from runs that aren't among those timed here. Free molecules and solids were relaxed in rev-vdW-DF2 too, in cells and meshes of their own, and each method has one cutoff for them and the slab. Atoms count as bonded within 1.22 times the sum of their covalent radii plus 0.1 Å, and hollows of different stacking aren't told apart.", "search": "The learned potential PET-MAD began 18 scans and 40 guesses with the bonds half made, and refined the lowest, which it also tried at 24 other places. Another learned potential climbed from 32 copies of the lowest tops. DFT tried 4 of the lowest paths, and a lower one may exist. Moves between sites and conformers are taken to be faster than the step. One calculator jumped between all these structures, which is the likely cause of any warning on its trajectory's energy.", "known_errors": ["Against 15 barriers of small molecules on Ru, Rh, Ir and NiAl, derived from measurements (three are those of functionals that match molecular beams, one of them RPBE), the mean absolute error was 0.41 eV (46% of the mean size) in rev-vdW-DF2, 0.50 (55%) in r²SCAN+rVV10, 0.35 (39%) in optB88-vdW and 0.16 (18%) in RPBE. On average rev-vdW-DF2 put the 7 from the gas 0.56 eV (77%) too low, the 5 splittings on the surface 0.29 eV (31%) too low and the 3 recombinations 0.28 eV (22%) too high. In rev-vdW-DF2, 29 differences between them of over 0.2 eV (0.87 on average) were 58% off, and 86% had the right sign. So rev-vdW-DF2 missed our pass mark (0.2 eV and 25%, with differences under 50% off and 85% right in sign). RPBE met it. Trends between faces are barely tested. No measured case had a halogen, a precursor or a large ligand, or was on Mo or a silicide.", "A random 162 steps were searched again on PET-MAD alone, about three times as hard and from another seed. In rev-vdW-DF2 its top was over 0.1 eV lower (about 14% of a typical barrier) in 24, and that much higher in 11. Only 10 of the lower ones were converged saddles that lead to the products, and those were at most 0.5 eV lower.", "As a test of the program alone, VASP made r²SCAN+rVV10 single points on the same structures for 1099 steps of smaller fragments without spin. Its barriers differed from our DFT code's by a mean 0.004 eV (0.6% of their mean size), and by at most 0.03."], "outcome": "The top is a saddle that was converged on DFT's forces, with a negative curvature along its mode. DFT relaxations from its two sides gave the structures before and after it. Those could stop at 0.05 eV/Å, so either may be a shelf and no true minimum.", "top_above_the_reactants_eV": {"rev-vdW-DF2": 0.07, "r²SCAN+rVV10": 0.1, "optB88-vdW": 0.08, "RPBE": 0.11, "range": "0.04 eV, of values near zero (0.03 eV without RPBE)"}, "top_above_the_free_molecule_eV": {"rev-vdW-DF2": -0.44, "r²SCAN+rVV10": -0.47, "optB88-vdW": -0.4, "RPBE": 0.23, "range": "0.70 eV, 182% of their mean size (0.07 eV without RPBE)", "signs": "differ, but only by RPBE's"}, "reaction_energy_eV": {"rev-vdW-DF2": -1.99, "r²SCAN+rVV10": -2.09, "optB88-vdW": -2.03, "RPBE": -1.98, "range": "0.11 eV, 5% of their mean size (0.10 eV without RPBE)", "signs": "agree"}, "rates": {"about": "By transition-state theory, at kT/h over the highest in free energy of the top and the two sides, with no tunnelling, diffusion or count of equivalent paths. Where two fragments meet, a constant is per site, and is to be multiplied by both coverages. The adsorbate's atoms vibrate harmonically on a rigid slab, with imaginary modes and those under 50 cm⁻¹ raised to that, which understates the entropy of what is loosely bound.", "°C": [200, 300, 400], "forward": {"rev-vdW-DF2_zero_point_change_to_the_top_eV": -0.05, "rev-vdW-DF2_prefactor_over_the_top_at_300_°C_per_s": "5.2e+12", "log10_rate_constant_per_s": {"rev-vdW-DF2": [12.4, 12.5, 12.5], "r²SCAN+rVV10": [12.1, 12.2, 12.3], "optB88-vdW": [12.3, 12.4, 12.5], "RPBE": [12.0, 12.2, 12.3], "range": [0.4, 0.3, 0.2], "range_without_RPBE": [0.3, 0.3, 0.2]}}, "backward": {"rev-vdW-DF2_zero_point_change_to_the_top_eV": -0.07, "rev-vdW-DF2_prefactor_over_the_top_at_300_°C_per_s": "1.0e+13", "log10_rate_constant_per_s": {"rev-vdW-DF2": [-8.3, -4.5, -1.8], "r²SCAN+rVV10": [-9.6, -5.6, -2.8], "optB88-vdW": [-8.8, -5.0, -2.2], "RPBE": [-8.5, -4.7, -2.0], "range": [1.3, 1.1, 1.0], "range_without_RPBE": [1.3, 1.1, 1.0]}}, "from_the_gas": {"about": "Of an ideal gas that is trapped at every collision, and then either leaves or takes this step, on 15 sites a nm².", "collisions_per_site_and_s_at_10_Pa": [7100.0, 6500.0, 6000.0], "log10_chance_per_collision": {"rev-vdW-DF2": [0.0, 0.0, -0.1], "r²SCAN+rVV10": [0.0, 0.0, 0.0], "optB88-vdW": [0.0, 0.0, -0.1], "RPBE": [-5.1, -4.6, -4.2], "range": [5.1, 4.6, 4.2], "range_without_RPBE": [0.0, 0.0, 0.1]}}}, "in_rev-vdW-DF2": {"apart": {"HI*": "I to 2 Mo", "H*": "H to 2 Mo", "I*": "I to 2 Mo"}, "along_the_path": {"before": {"eV_against_the_top_on_the_structures_mesh": -0.05, "parting_I1–H2_Å": 1.7, "bonded": "I to 2 Mo"}, "top": {"eV_against_the_top_on_the_structures_mesh": 0.0, "parting_I1–H2_Å": 1.75, "bonded": "I to 2 Mo"}, "after": {"eV_against_the_top_on_the_structures_mesh": -2.04, "parting_I1–H2_Å": 5.07, "bonded": "I to 2 Mo; H to 2 Mo"}}, "at_the_top": {"bonds_to_the_slab_Å": {"I1–Mo(s)": [2.82, 2.82]}, "own_bonds_Å": {"I1–H2": 1.75}, "bader_charge_e": 0.01, "bader_charges_e": {"I1": 0.06, "H2": -0.05}, "work_function_eV": {"clean": 4.92, "with_it": 4.34}, "d_band_centre_of_the_bonded_atoms_when_clean_eV": -0.32, "largest_move_of_a_slab_atom_Å": 0.13, "wavenumbers_cm-1": "365i 72 75 106 466 1331", "structure_Å": "I1 0.00 0.00 1.54; H2 1.28 -1.19 1.42; Mo(s) 0.69 1.21 -0.91; Mo(s) -1.16 -0.78 -0.91"}}, "notes": ["In RPBE the reactant lies above the free molecule at this structure, so that method's rates here mean little.", "No barrier was sought between the gas and its adsorbed state."], "run_times": ["a search for a fragment's poses with the learned potential PET-MAD (56 atoms): 120 s on 16 vCPUs (Intel Xeon).", "a search for a step's saddles with the learned potential PET-MAD (56 atoms): 980 s on 16 vCPUs (Intel Xeon).", "rev-vdW-DF2 search for a saddle and its ends in our DFT code, with the learned potential PET-MAD choosing the steps, 2 runs (56 atoms): 562 to 577 s each on 16 vCPUs (AMD EPYC).", "rev-vdW-DF2 relaxation of a slab in our DFT code (54 atoms): 20 s on 16 vCPUs (AMD EPYC).", "rev-vdW-DF2 single point on a slab in our DFT code, with a search for lower electronic states, 3 runs (54 to 56 atoms): 14 to 168 s each on 16 vCPUs (AMD EPYC, Intel Xeon).", "r²SCAN+rVV10 single point on a slab in our DFT code, with a search for lower electronic states, 2 runs (54 to 56 atoms): 69 to 105 s each on 16 vCPUs (AMD EPYC, Intel Xeon).", "optB88-vdW single point on a slab in our DFT code, with a search for lower electronic states, 2 runs (54 to 56 atoms): 19 to 45 s each on 16 vCPUs (AMD EPYC).", "RPBE single point on a slab in our DFT code, with a search for lower electronic states, 2 runs (54 to 56 atoms): 16 to 21 s each on 16 vCPUs (AMD EPYC).", "searches for saddles and their ends with a learned potential, and not DFT (56 atoms): 24 s on one shared H100.", "rev-vdW-DF2 force constants of an adsorbate by finite differences in our DFT code (56 atoms): 95 s on 16 vCPUs (AMD EPYC)."]}